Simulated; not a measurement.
{"material": "amorphous SiO₂/largely crystalline HfO₂ with an oxide layer of 50% Ti and 50% U", "family": "dipole layers between amorphous silica and largely crystalline hafnia", "design": {"dopant": "U", "codopant": "Ti", "share": 50}, "added_cations_1e14_per_cm2": {"Ti": 3.63, "U": 3.63}, "method": "Learned potentials made this structure. NEP89 quenched the two films, and PET-MAD relaxed them, and then, with every mass set to 25 u, melted the middle of the stack at 5000 K, held it at 3200 K for 4.5 ps, cooled it to 1400 K in 9 ps and then to 100 K, and relaxed it. r²SCAN at 500 eV (PAW, Γ point, dipole correction) then relaxed it for up to 12 steps, towards 0.12 eV/Å. Atoms tagged 0 stayed where the potentials put them, and those tagged 2 moved as one body. The undoped stacks' and crystalline oxides' values were calculated beforehand in the DFT code, with the same PAW files. A threshold shift is the vacuum step of a blank, which is the same stack with a layer of HfO₂, less this stack's.", "check_against_measurements": "This method missed its check: for six elements, differences between mean shifts were 0.32 V off, where 0.25 was allowed and predicting no change gives 0.44. That supports a large change's direction, and not its size. The other quantities are unchecked. Measured with Ti alone, in other stacks: about +0.25 V for 1 nm of its oxide (Maeng et al., Applied Physics Letters 96, 082905, 2010). No measured shift was compared for U.", "limits": "There is no silicon channel, gate metal or fixed charge, and the layer was put at the interface by hand. The potentials have no explicit long-range electrostatics. PET-MAD's energies favour large dipoles more than r²SCAN's do, so it probably exaggerates differences between layers. The slab's free faces can set its gap. The melt's height is fixed by an assumed volume for each oxide, which the added thickness mostly repeats.", "note": "This is one small glass. Its step scatters from glass to glass by 0.6 to 1.2 V, depending on the layer, so only the mean of many is a prediction. A state's shares are as the DFT code divides it among the atoms, and another division would give other shares.", "zero_of_the_shifts": "The blank only adds HfO₂ to HfO₂, which should shift nothing, yet its vacuum step lies 0.26 ± 0.05 V from that of the stack with no layer, for an unknown cause. So the zero of these shifts is unsure by about that much, and those from the blank were mostly more negative than the measured ones. This layer's mean shift is negative from the blank and positive from the stack with no layer, so the calculation doesn't show which way it moves a threshold.", "threshold_shift_of_all_cells_V": {"mean": -0.193, "standard_error": 0.068, "cells": 116, "mean_from_the_stack_with_no_layer": 0.072}, "r2SCAN": {"vacuum_step_hafnia_less_silica_eV": -0.098, "slab_gap_eV": 0.865, "highest_filled_state_shares": {"Si": 0.0, "O": 0.96, "Hf": 0.04, "U": 0.0, "Ti": 0.0}, "lowest_empty_state_shares": {"Si": 0.0, "O": 0.08, "Hf": 0.0, "U": 0.91, "Ti": 0.01}, "threshold_shift_V": -1.142, "largest_force_left_eV_per_angstrom": 0.091, "dopants": {"Ti": {"effective_coordination_number": 4.34, "oxygen_bond_angstrom": 1.881, "share_of_its_oxygens_on_Si": 0.47, "share_of_its_oxygens_on_Hf": 0.35}, "U": {"effective_coordination_number": 4.13, "oxygen_bond_angstrom": 1.997, "share_of_its_oxygens_on_Si": 0.26, "share_of_its_oxygens_on_Hf": 0.53}}, "Si_O_Si_bridges": 39, "oxygens_on_one_Si": 19, "O_O_bonds": 0}, "structure_from_the_learned_potentials": {"cell_angstrom": [10.5, 10.5, 30.0], "elements": "Si Si O O O O Si Si O Si Si Si O O Si O O O O O Si Si Si O Si Si O O Si Si O Si O O O O O Si Si O O O O O O O O O O O Si O Si O O O Si O O O Si O O O O O O O O Si Si O O O O O Hf Hf Hf O O O Hf O O O O O Hf O Hf O Hf O O O O Hf O O Hf O Hf Hf Hf O O Hf Hf O Hf O O O O O Hf O O O O O Hf Hf Hf O Hf O Hf O O O O O O Hf O O O O O Hf O Hf O O O U O Ti O O Ti U O O O O O O O O U O Ti O U O O Ti O O", "tags": "1110111010001000001010101001111100010000111001100100101001011110011001011121111112121222212121211222122211121122221211122121211222111122222211211111111111111111111111111111", "positions_angstrom": [[9.986, 5.736, 12.696], [8.086, 1.115, 9.168], [1.827, 5.66, 9.566], [2.651, 1.291, 7.218], [1.04, 9.589, 12.925], [0.84, 3.99, 18.726], [10.255, 10.017, 15.927], [8.625, 1.405, 6.109], [8.562, 3.587, 15.672], [2.862, 2.906, 7.149], [1.826, 6.92, 8.502], [10.411, 3.842, 6.059], [6.65, 0.227, 12.851], [6.499, 3.457, 7.382], [7.624, 4.631, 7.426], [4.256, 3.054, 6.227], [7.015, 5.874, 6.602], [8.949, 10.359, 5.686], [4.624, 8.782, 13.615], [7.37, 8.236, 5.561], [0.476, 1.552, 10.336], [3.783, 0.12, 7.256], [2.139, 4.064, 9.76], [3.461, 9.398, 6.225], [7.906, 7.336, 11.531], [7.291, 8.768, 8.767], [8.755, 1.414, 7.752], [8.866, 2.181, 13.205], [8.149, 5.078, 15.162], [10.416, 2.699, 12.998], [7.202, 0.908, 15.971], [7.073, 3.963, 10.102], [2.096, 7.242, 5.356], [6.136, 8.044, 7.877], [7.091, 1.838, 5.623], [0.66, 1.752, 11.926], [9.135, 4.276, 6.972], [0.604, 6.722, 5.843], [6.324, 7.329, 6.413], [3.176, 3.6, 8.607], [5.498, 4.417, 10.258], [8.595, 8.5, 12.435], [7.186, 2.345, 9.708], [7.843, 4.937, 8.99], [9.776, 2.42, 5.477], [7.594, 7.964, 10.091], [1.575, 8.36, 9.199], [1.421, 3.504, 6.642], [3.222, 7.095, 7.678], [7.574, 3.8, 11.639], [3.409, 7.758, 6.2], [8.639, 8.682, 7.808], [7.15, 7.538, 16.224], [4.869, 7.239, 5.692], [5.234, 2.314, 11.755], [10.0, 7.893, 5.578], [8.78, 8.806, 6.159], [1.501, 0.42, 9.813], [7.026, 10.352, 9.015], [8.993, 6.122, 11.463], [4.583, 3.772, 11.455], [1.338, 10.352, 15.654], [0.856, 3.032, 9.702], [5.224, 0.85, 7.031], [3.758, 9.966, 8.717], [9.36, 10.381, 14.5], [4.692, 4.487, 12.949], [0.204, 5.249, 5.222], [0.657, 6.54, 7.46], [2.487, 9.631, 9.703], [5.748, 2.313, 6.51], [9.418, 1.047, 10.13], [1.517, 7.844, 18.953], [9.017, 9.087, 19.932], [7.978, 2.621, 24.772], [6.688, 5.106, 14.468], [7.015, 4.334, 20.461], [2.773, 7.751, 20.512], [0.387, 9.435, 19.523], [3.661, 1.749, 19.951], [6.286, 4.779, 18.752], [2.728, 6.126, 24.766], [0.302, 4.569, 20.581], [10.42, 2.624, 24.715], [0.627, 0.797, 19.231], [7.98, 6.12, 24.767], [2.721, 9.625, 24.77], [10.373, 7.877, 22.758], [9.124, 7.873, 24.345], [4.493, 5.702, 15.476], [6.538, 9.621, 23.245], [6.547, 9.718, 21.199], [9.125, 0.87, 24.347], [1.48, 6.14, 21.081], [7.651, 4.368, 22.955], [4.159, 6.97, 19.082], [8.066, 6.209, 16.362], [3.872, 0.872, 24.345], [5.124, 0.871, 22.76], [7.653, 0.869, 22.959], [1.896, 2.208, 19.284], [5.124, 7.87, 22.758], [3.872, 7.874, 24.342], [3.874, 4.373, 24.347], [1.499, 7.97, 16.685], [5.81, 0.259, 18.646], [3.663, 6.672, 12.546], [1.288, 6.126, 23.239], [7.462, 8.089, 20.655], [2.348, 7.735, 14.762], [6.538, 6.12, 23.244], [7.652, 7.872, 22.957], [5.124, 4.371, 22.762], [10.375, 0.872, 22.759], [8.171, 1.361, 19.056], [10.421, 6.125, 24.712], [2.148, 1.651, 15.385], [10.436, 9.265, 17.461], [6.363, 2.493, 21.039], [2.402, 7.876, 22.951], [2.403, 0.875, 22.954], [2.693, 3.733, 15.373], [6.537, 2.618, 23.245], [5.196, 0.782, 20.575], [1.285, 9.626, 23.24], [4.057, 9.379, 20.103], [5.397, 6.708, 13.698], [10.416, 9.626, 24.714], [1.288, 2.624, 23.242], [2.727, 2.625, 24.771], [8.902, 4.56, 20.193], [6.75, 8.43, 18.925], [6.762, 6.222, 21.127], [7.908, 8.911, 16.754], [5.163, 9.621, 24.713], [9.125, 4.369, 24.342], [5.169, 2.621, 24.719], [5.17, 6.125, 24.718], [7.973, 9.621, 24.778], [2.403, 4.374, 22.955], [4.03, 1.465, 14.683], [4.888, 5.568, 17.696], [10.374, 4.37, 22.757], [4.775, 8.864, 18.256], [3.077, 9.162, 11.122], [5.335, 3.524, 16.66], [3.132, 8.869, 17.211], [7.871, 10.432, 18.041], [0.102, 4.241, 12.485], [9.996, 8.821, 13.517], [9.218, 5.661, 14.114], [1.98, 2.226, 17.233], [6.977, 2.207, 12.444], [5.793, 10.315, 14.511], [0.463, 7.041, 12.824], [6.521, 6.804, 12.127], [5.214, 9.83, 16.179], [1.554, 9.299, 21.112], [0.496, 2.372, 14.468], [9.557, 0.922, 16.626], [3.288, 4.485, 18.139], [6.768, 7.947, 14.706], [2.532, 8.196, 12.896], [1.182, 2.876, 21.077], [8.614, 1.794, 15.189], [6.536, 2.426, 14.15], [4.806, 3.702, 14.891], [1.371, 5.994, 16.743], [3.002, 3.831, 11.115], [1.883, 4.328, 17.108], [10.319, 8.353, 15.294], [5.754, 7.324, 17.013]]}, "structure_after_r2SCAN": {"cell_angstrom": [10.5, 10.5, 30.0], "elements": "Si Si O O O O Si Si O Si Si Si O O Si O O O O O Si Si Si O Si Si O O Si Si O Si O O O O O Si Si O O O O O O O O O O O Si O Si O O O Si O O O Si O O O O O O O O Si Si O O O O O Hf Hf Hf O O O Hf O O O O O Hf O Hf O Hf O O O O Hf O O Hf O Hf Hf Hf O O Hf Hf O Hf O O O O O Hf O O O O O Hf Hf Hf O Hf O Hf O O O O O O Hf O O O O O Hf O Hf O O O U O Ti O O Ti U O O O O O O O O U O Ti O U O O Ti O O", "tags": "1110111010001000001010101001111100010000111001100100101001011110011001011121111112121222212121211222122211121122221211122121211222111122222211211111111111111111111111111111", "positions_angstrom": [[10.111, 5.976, 12.836], [8.072, 1.138, 9.177], [1.862, 5.674, 9.57], [2.651, 1.291, 7.218], [1.086, 9.853, 13.099], [0.998, 4.318, 19.012], [10.34, 10.306, 16.138], [8.625, 1.405, 6.109], [8.664, 3.907, 15.874], [2.862, 2.906, 7.149], [1.826, 6.92, 8.502], [10.411, 3.842, 6.059], [6.775, 0.513, 13.167], [6.499, 3.457, 7.382], [7.624, 4.631, 7.426], [4.256, 3.054, 6.227], [7.015, 5.874, 6.602], [8.949, 10.359, 5.686], [4.68, 9.152, 13.854], [7.37, 8.236, 5.561], [0.463, 1.61, 10.399], [3.783, 0.12, 7.256], [2.192, 4.088, 9.795], [3.461, 9.398, 6.225], [8.008, 7.563, 11.625], [7.291, 8.768, 8.767], [8.755, 1.414, 7.752], [8.963, 2.508, 13.46], [8.267, 5.386, 15.311], [10.52, 2.928, 13.105], [7.259, 1.21, 16.182], [7.105, 3.972, 10.12], [2.096, 7.242, 5.356], [6.136, 8.044, 7.877], [7.091, 1.838, 5.623], [0.572, 1.902, 11.987], [9.135, 4.276, 6.972], [0.604, 6.722, 5.843], [6.324, 7.329, 6.413], [3.176, 3.6, 8.607], [5.566, 4.507, 10.357], [8.718, 8.768, 12.474], [7.156, 2.373, 9.677], [7.843, 4.937, 8.99], [9.776, 2.42, 5.477], [7.647, 8.022, 10.125], [1.598, 8.374, 9.203], [1.421, 3.504, 6.642], [3.222, 7.095, 7.678], [7.719, 3.839, 11.615], [3.409, 7.758, 6.2], [8.639, 8.682, 7.808], [7.291, 7.864, 16.425], [4.869, 7.239, 5.692], [5.334, 2.507, 11.981], [10.0, 7.893, 5.578], [8.78, 8.806, 6.159], [1.491, 0.449, 9.906], [7.026, 10.352, 9.015], [9.079, 6.336, 11.627], [4.647, 3.924, 11.58], [1.432, 10.664, 15.886], [0.901, 3.068, 9.756], [5.224, 0.85, 7.031], [3.758, 9.966, 8.717], [9.452, 10.7, 14.695], [4.719, 4.725, 13.038], [0.204, 5.249, 5.222], [0.657, 6.54, 7.46], [2.482, 9.657, 9.732], [5.748, 2.313, 6.51], [9.414, 1.108, 10.138], [1.658, 8.134, 19.184], [9.12, 9.374, 20.151], [8.11, 2.933, 25.038], [6.815, 5.456, 14.588], [7.163, 4.644, 20.766], [2.897, 8.047, 20.786], [0.514, 9.69, 19.77], [3.804, 2.065, 20.134], [6.392, 5.045, 19.052], [2.86, 6.437, 25.032], [0.438, 4.861, 20.884], [10.552, 2.935, 24.981], [0.818, 1.031, 19.412], [8.112, 6.431, 25.033], [2.853, 9.936, 25.036], [10.506, 8.188, 23.024], [9.256, 8.184, 24.611], [4.606, 6.062, 15.558], [6.67, 9.932, 23.511], [6.657, 10.031, 21.443], [9.257, 1.182, 24.613], [1.616, 6.44, 21.336], [7.783, 4.679, 23.222], [4.355, 7.276, 19.365], [8.2, 6.527, 16.5], [4.004, 1.184, 24.611], [5.256, 1.182, 23.026], [7.785, 1.18, 23.225], [2.008, 2.499, 19.534], [5.256, 8.182, 23.024], [4.004, 8.185, 24.608], [4.006, 4.684, 24.613], [1.589, 8.239, 16.908], [5.984, 0.583, 18.912], [3.759, 6.991, 12.777], [1.42, 6.437, 23.505], [7.569, 8.405, 20.928], [2.428, 8.072, 14.949], [6.67, 6.431, 23.51], [7.784, 8.184, 23.223], [5.256, 4.683, 23.028], [10.507, 1.184, 23.025], [8.35, 1.622, 19.325], [10.553, 6.436, 24.978], [2.253, 1.96, 15.624], [10.532, 9.548, 17.675], [6.494, 2.794, 21.292], [2.534, 8.188, 23.217], [2.535, 1.187, 23.22], [2.84, 4.038, 15.599], [6.669, 2.93, 23.511], [5.32, 1.125, 20.862], [1.417, 9.937, 23.506], [4.15, 9.698, 20.32], [5.523, 7.094, 13.884], [10.548, 9.937, 24.98], [1.421, 2.936, 23.508], [2.859, 2.936, 25.037], [9.041, 4.867, 20.454], [6.891, 8.769, 19.15], [6.897, 6.539, 21.381], [8.041, 9.221, 16.954], [5.295, 9.932, 24.979], [9.257, 4.681, 24.608], [5.301, 2.932, 24.985], [5.302, 6.436, 24.984], [8.105, 9.933, 25.044], [2.535, 4.686, 23.222], [4.142, 1.739, 14.942], [5.07, 5.882, 17.958], [10.507, 4.682, 23.023], [4.888, 9.15, 18.531], [3.063, 9.232, 11.179], [5.47, 3.951, 16.805], [3.299, 8.982, 17.392], [7.985, 10.689, 18.344], [0.22, 4.474, 12.601], [10.012, 9.148, 13.698], [9.366, 5.92, 14.268], [2.053, 2.588, 17.461], [7.076, 2.43, 12.675], [5.849, 10.636, 14.815], [0.595, 7.28, 12.962], [6.623, 7.125, 12.299], [5.3, 10.14, 16.483], [1.668, 9.577, 21.356], [0.736, 2.629, 14.517], [9.634, 1.222, 16.828], [3.4, 4.912, 18.311], [6.866, 8.326, 14.92], [2.577, 8.468, 13.072], [1.318, 3.154, 21.326], [8.676, 2.108, 15.419], [6.631, 2.787, 14.363], [4.874, 4.069, 15.034], [1.359, 6.276, 16.911], [3.081, 3.9, 11.149], [1.953, 4.656, 17.377], [10.394, 8.664, 15.465], [5.92, 7.61, 17.234]]}, "run_times": ["melt and quench of 2 cells with the learned potential PET-MAD, 64 runs (172 atoms): 2,239 to 7,518 s each on 4 vCPUs (AMD EPYC, Intel Xeon).", "r²SCAN relaxation, 127 runs (172 atoms): 419 to 7,161 s each on 16 vCPUs (AMD EPYC, Intel Xeon).", "HSE06 single point, 3 runs (172 atoms): 728 to 854 s each on 16 vCPUs (AMD EPYC)."]}